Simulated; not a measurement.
{"material": "P6₃/mmc Ta₃AlC₂(0001) on Cmcm ZrSi₂(010)", "family": "joints between two conductors", "design": {"substrate": "ZrSi2", "film": "Ta3AlC2", "fit": 1}, "method": "One abrupt interface between two stoichiometric slabs in vacuum, at 0 K, with the film strained to the substrate. Indices are on the axes of each space group's standard setting. Each crystal was relaxed beforehand in r²SCAN+rVV10 in VASP. The learned potential PET-MAD ranked its faces and endings, and with D3 chose the arrangement, and but for magnetic metals and some other magnets set the film's thinning and inner displacements and each slab's far face, which DFT holds as they are. r²SCAN+rVV10 in our DFT code (PAW, 480 eV, dipole correction) relaxed up to 6 Å on each side of the interface, and the same atoms of each slab alone, for up to three pairs of endings. The values are those of the pair with the highest work of separation less the cost of its two cuts, which is the potential's less what the bare slabs gain in DFT.", "check_against_measurements": {"summary": "The works were compared with published values for 30 pairs. The 6 pairs of solid elements, whose values rest on estimated surface energies, were 0.27 J/m² off (root mean square), but the 24 of a metal on a carbide, nitride or boride, mostly measured as liquid drops and then raised by 28% (the median by which the solid metals' calculated surface energies exceed their liquids' measured surface tensions), were 1.3 J/m² too high on average, and their differences hardly beat predicting none (1.15 against 1.26 J/m²). The work functions of 41 faces, nearly all of elements, were 0.31 eV off, and 0.11 eV too low on average. Works between other compounds, and the distance, are unchecked. About a fifth of the library was added after this comparison: most of its magnets, ordered alloys and semimetals, every crystal of over 24 atoms, and those with Pr, Nd or a noble gas.", "properties": {"work of separation": {"bar": "missed, with an error in a change of 1.18 J/m², against a bar of 0.45 and 1.44 for predicting no change", "least_change_taken_as_resolved": "1.45 J/m²"}, "contact potential": {"bar": "missed, with an error in a change of 0.41 eV, against a bar of 0.30 and 0.82 for predicting no change", "least_change_taken_as_resolved": "0.45 eV"}}}, "warnings": ["Nothing tests how far the two crystals would react in time, or whether this interface could be grown. Other faces, endings or oxygen contents can give very different values."], "substrate": {"formula": "ZrSi2", "space_group": "Cmcm", "lattice_lengths_A": [3.682, 14.811, 3.664], "face": "(010)", "cells_in_the_ending": 1, "outer_planes_before_relaxing": "Si₂, Zr at 2.1 Å, Si at 2.9 Å", "on_the_relaxed_bare_face": "each element's outermost atom lies at a depth of 0.0 Å for Si and 2.2 Å for Zr", "bare_work_function_eV": 5.43}, "film": {"formula": "Ta3AlC2", "space_group": "P6_3/mmc", "lattice_lengths_A": [3.081, 3.081, 19.154], "face": "(0001)", "cells_in_the_ending": 1, "outer_planes_before_relaxing": "Ta, C at 1.3 Å, Ta at 2.6 Å", "on_the_relaxed_bare_face": "each element's outermost atom lies at a depth of 0.0 Å for Ta, 1.2 Å for C and 7.4 Å for Al", "note": "The lattice lengths are the unstrained crystal's, and the bare levels the strained film's.", "bare_work_function_eV": 5.07}, "fit": "5 cells of Ta₃AlC₂(0001) on 3 of ZrSi₂(010), with [1-100] along [101], in 40.5 Å² and 96 atoms; the film is strained by +1.2% and −2.7% in the plane and +0.8% along its normal", "values": {"work_of_separation_J_per_m2": 5.33, "shortest_distance_across_A": 2.6, "contact_potential_eV": -0.36}, "standard_errors": {}, "definitions": {"work_of_separation_J_per_m2": "The energy to part the interface into two relaxed slabs, with the film still strained.", "shortest_distance_across_A": "The shortest distance between an atom of the substrate and one of the film.", "contact_potential_eV": "The film's work function less the substrate's, on the bare faces that join."}, "search": ["the learned potential PET-MAD, with D3's dispersion, relaxed 48 placings of 6 pairs of endings, and has a work of separation of 5.73 J/m² for this one", "ZrSi₂ ends, before relaxing and in one cell of its face, in Si₂, Zr at 2.1 Å, Si at 2.9 Å", "Ta₃AlC₂ ends, before relaxing and in one cell of its face, in Ta, C at 1.3 Å, Ta at 2.6 Å"], "other_endings": ["in the same DFT with ZrSi₂ ending in Si, Zr at 0.8 Å, Si₂ at 2.9 Å, which ranks 0.22 J/m² behind: contact potential +0.80 eV and work of separation 4.99 J/m², with a bare work function of 4.27 eV for ZrSi₂ and Ta–Si nearest across (its joined cell's furthest atom, of Si, moved 0.12 Å)", "in the same DFT with ZrSi₂ ending in Zr, Si at 0.8 Å, Si at 2.3 Å, which ranks 1.26 J/m² behind: contact potential +1.02 eV and work of separation 4.08 J/m², with a bare work function of 4.05 eV for ZrSi₂ and Ta–Si nearest across (its joined cell's furthest atom, of Si, moved 1.36 Å; less sure, for a rearranged joined cell and a rearranged bare slab)"], "bonding": "shortest distance across 2.60 Å (Ta–Si, the film's atom first); contacts within 1.17 times their covalent radii and 0.7 Å of both atoms' shortest: Ta–Si 39.5 per nm² at 2.60–2.99 Å", "structure": {"cell_A": [[3.664, 3.682, 0.0], [-7.327, 3.682, 0.0], [0.0, 0.0, 44.8]], "symbols": "Zr Si Si Zr Si Si Zr Si Si Zr Si Si Zr Si Si Zr Si Si Zr Si Si Zr Si Si Zr Si Si Zr Si Si Zr Si Si Zr Si Si Al Ta C Ta C Ta Al Ta C Ta C Ta Al Ta C Ta C Ta Al Ta C Ta C Ta Al Ta C Ta C Ta Al Ta C Ta C Ta Al Ta C Ta C Ta Al Ta C Ta C Ta Al Ta C Ta C Ta Al Ta C Ta C Ta", "substrate_atoms": 36, "positions_from_the_learned_potential_A": [[-0.92, 3.68, 6.61], [-2.75, 5.52, 6.95], [-0.92, 5.52, 8.64], [-2.75, 3.68, 9.54], [-2.75, 5.52, 11.66], [-0.92, 3.68, 11.66], [-0.92, 5.52, 13.79], [-2.75, 3.68, 14.59], [-4.58, 3.68, 16.13], [-2.75, 5.53, 17.06], [-6.55, 3.79, 19.1], [-0.81, 5.4, 19.1], [-4.58, 3.68, 6.61], [0.91, 1.84, 6.95], [-4.58, 5.52, 8.64], [-6.41, 3.68, 9.54], [0.92, 1.84, 11.66], [-4.58, 3.68, 11.66], [-4.58, 5.52, 13.79], [-6.41, 3.68, 14.59], [2.75, 3.68, 16.11], [0.93, 1.83, 16.87], [0.93, 3.68, 18.92], [-4.69, 5.64, 19.08], [2.74, 3.68, 6.61], [-2.75, 1.84, 6.95], [-0.92, 1.84, 8.64], [0.91, 3.68, 9.54], [-2.75, 1.84, 11.66], [2.75, 3.68, 11.66], [-0.92, 1.84, 13.79], [0.92, 3.68, 14.59], [-0.92, 3.69, 16.11], [-2.76, 1.86, 16.87], [-2.63, 3.58, 19.08], [-0.91, 1.85, 18.92], [-1.03, 5.06, 38.19], [-3.46, 2.62, 35.98], [-5.16, 3.12, 34.72], [-1.0, 5.1, 33.41], [-3.44, 2.65, 32.09], [-5.13, 3.16, 30.81], [-0.97, 5.14, 28.58], [-5.14, 3.16, 26.34], [-3.43, 2.65, 25.08], [-1.0, 5.08, 23.78], [-5.2, 3.08, 22.46], [-3.48, 2.6, 21.32], [-6.89, 3.58, 38.19], [-5.66, 4.83, 35.98], [-0.03, 1.65, 34.72], [-6.86, 3.62, 33.41], [-5.64, 4.86, 32.09], [-0.01, 1.68, 30.81], [-6.83, 3.66, 28.58], [-0.01, 1.69, 26.34], [-5.63, 4.86, 25.08], [-6.88, 3.62, 23.78], [-0.06, 1.66, 22.43], [-5.67, 4.8, 21.32], [-3.96, 4.32, 38.19], [-2.73, 5.56, 35.98], [-4.43, 6.07, 34.72], [-3.93, 4.36, 33.41], [-2.7, 5.6, 32.09], [-4.4, 6.1, 30.81], [-3.9, 4.4, 28.58], [-4.4, 6.1, 26.34], [-2.71, 5.59, 25.08], [-3.93, 4.36, 23.77], [-4.4, 6.06, 22.46], [-2.75, 5.54, 21.01], [-1.76, 2.11, 38.19], [-0.53, 3.35, 35.98], [-2.23, 3.86, 34.72], [-1.73, 2.15, 33.41], [-0.51, 3.39, 32.09], [-2.2, 3.89, 30.81], [-1.7, 2.19, 28.58], [-2.2, 3.89, 26.34], [-0.5, 3.38, 25.08], [-1.73, 2.14, 23.75], [-2.23, 3.88, 22.46], [-0.58, 3.37, 21.07], [1.17, 2.85, 38.19], [2.4, 4.09, 35.98], [0.7, 4.59, 34.72], [1.2, 2.89, 33.41], [2.42, 4.12, 32.09], [0.73, 4.63, 30.81], [1.23, 2.93, 28.58], [0.73, 4.63, 26.34], [2.42, 4.12, 25.08], [1.2, 2.89, 23.75], [0.71, 4.56, 22.43], [2.42, 4.04, 21.08]], "relaxed_positions_A": [[-0.92, 3.68, 6.61], [-2.75, 5.52, 6.95], [-0.92, 5.52, 8.64], [-2.75, 3.68, 9.54], [-2.75, 5.52, 11.66], [-0.92, 3.68, 11.66], [-0.92, 5.52, 13.79], [-2.75, 3.68, 14.59], [-4.58, 3.68, 16.13], [-2.75, 5.52, 17.09], [-6.5, 3.76, 19.13], [-0.84, 5.43, 19.13], [-4.58, 3.68, 6.61], [0.91, 1.84, 6.95], [-4.58, 5.52, 8.64], [-6.41, 3.68, 9.54], [0.92, 1.84, 11.66], [-4.58, 3.68, 11.66], [-4.58, 5.52, 13.79], [-6.41, 3.68, 14.59], [2.75, 3.68, 16.11], [0.92, 1.85, 16.9], [0.92, 3.68, 19.0], [-4.67, 5.56, 19.11], [2.74, 3.68, 6.61], [-2.75, 1.84, 6.95], [-0.92, 1.84, 8.64], [0.91, 3.68, 9.54], [-2.75, 1.84, 11.66], [2.75, 3.68, 11.66], [-0.92, 1.84, 13.79], [0.92, 3.68, 14.59], [-0.92, 3.69, 16.11], [-2.75, 1.85, 16.9], [-2.7, 3.6, 19.11], [-0.91, 1.84, 19.01], [-1.06, 5.01, 38.3], [-3.5, 2.57, 36.09], [-5.2, 3.07, 34.83], [-1.04, 5.05, 33.51], [-3.47, 2.6, 32.2], [-5.17, 3.11, 30.92], [-1.0, 5.09, 28.69], [-5.17, 3.11, 26.45], [-3.46, 2.61, 25.19], [-1.05, 5.05, 23.91], [-5.21, 3.07, 22.57], [-3.51, 2.58, 21.38], [-6.92, 3.54, 38.3], [-5.7, 4.78, 36.09], [-0.07, 1.6, 34.83], [-6.9, 3.58, 33.51], [-5.67, 4.81, 32.2], [-0.04, 1.64, 30.92], [-6.87, 3.62, 28.69], [-0.04, 1.64, 26.45], [-5.67, 4.82, 25.19], [-6.9, 3.57, 23.91], [-0.08, 1.61, 22.53], [-5.7, 4.76, 21.38], [-3.99, 4.27, 38.3], [-2.77, 5.52, 36.09], [-4.47, 6.02, 34.83], [-3.97, 4.31, 33.51], [-2.74, 5.55, 32.2], [-4.44, 6.06, 30.92], [-3.93, 4.35, 28.69], [-4.44, 6.06, 26.45], [-2.74, 5.55, 25.2], [-3.97, 4.32, 23.89], [-4.43, 6.02, 22.57], [-2.77, 5.52, 21.22], [-1.79, 2.07, 38.3], [-0.57, 3.31, 36.09], [-2.27, 3.81, 34.83], [-1.77, 2.1, 33.51], [-0.54, 3.34, 32.2], [-2.24, 3.85, 30.92], [-1.74, 2.14, 28.69], [-2.24, 3.85, 26.45], [-0.54, 3.34, 25.19], [-1.76, 2.1, 23.84], [-2.26, 3.85, 22.57], [-0.61, 3.36, 21.2], [1.14, 2.8, 38.3], [2.36, 4.04, 36.09], [0.66, 4.55, 34.83], [1.16, 2.84, 33.51], [2.39, 4.08, 32.2], [0.69, 4.58, 30.92], [1.19, 2.88, 28.69], [0.69, 4.58, 26.45], [2.39, 4.08, 25.19], [1.16, 2.86, 23.84], [0.67, 4.54, 22.53], [2.41, 4.0, 21.2]], "largest_force_eV_per_A": 0.026}, "run_times": ["structure search with the learned potential PET-MAD and D3 (96 atoms): 163 s on 16 vCPUs (AMD EPYC).", "r²SCAN+rVV10 relaxation of a slab in our DFT code, 7 runs (36 to 96 atoms): 25 to 328 s each on 16 vCPUs (AMD EPYC).", "r²SCAN+rVV10 single point of a slab in our DFT code, 7 runs (36 to 96 atoms): 16 to 206 s each on 16 vCPUs (AMD EPYC)."]}